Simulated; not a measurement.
{"formula": "LaVO4", "space_group": "I4_1/amd", "property": "core-level shift in X-ray photoemission", "of": {"line": "O 1s", "reference": "IrO₂, in space group 136"}, "method": {"name": "r²SCAN without spin–orbit coupling, with a core electron taken out of one atom in a supercell of 48 atoms, and the valence electrons relaxed (ΔSCF). Our own script subtracts the reference crystal's result", "program": "VASP 6.6.1, with our DFT code and pydefect 0.10.1 for a charged supercell's images", "known_error": "In our tests on 16 lines of oxides with a gap, 11 shifts were 0.4 to 1.5 eV above the measured ones, by 1.1 on average, and the others, which were Ti's and those of the narrow-gap Bi₂O₂Se, were up to 0.8 below them."}, "notes": ["The hole leaves the supercell charged. The screening part includes a correction of +0.59 eV for its periodic images, with the electrons' permittivity of 3.6 to 4.5 that our DFT code gives in r²SCAN.", "Counted from the valence band's top, as the known error's measurements of such crystals are too, a shift tells as much of that top as of the atom's charge. Counted from the Fermi level, as most spectra are, the line would lie higher by up to that top's real distance from the conduction band. The top is r²SCAN's, whose error differs between kinds of state, so a small shift between two crystals with unlike tops may be the functional's.", "A positive shift is a higher binding energy than the reference's. The initial-state part is from the level's depth in the ground state, and the screening part is positive where the hole is screened less well than in the reference. Satellites, vibrations and surfaces are left out.", "The level's depth is from the crystal's own cell, and the screening part from two runs of the supercell with the same settings, with the hole and without. There the hole's atom is a species of its own, and the others may have softer PAW files.", "The reference was calculated at its measured structure.", "The remaining notes are on the crystal's structure and ground state.", "In our tests on thirteen oxides of pentavalent V, the gap in r²SCAN was from 13% narrower than the measured one to 30% wider, and more often wider."], "structure": {"origin_choice": 2, "cell": {"a": 7.468, "c": 6.543}, "sites": [["La", "4a", 0, 0.75, 0.125], ["V", "4b", 0, 0.25, 0.375], ["O", "16h", 0, 0.0731, 0.2088]], "relaxed_in": "r²SCAN", "starting_structure": "a calculated one from the Materials Project"}, "values": {"binding_energy_from_the_valence_band_top_eV": 527.7, "binding_energy_shift_eV": -2.3, "initial_state_part_eV": -3.63, "screening_part_eV": 1.33, "counted_from": "the valence band's top", "reference_counted_from": "the Fermi level"}, "ground_state": {"method": "r²SCAN", "program": "our DFT code", "energy_above_hull_meV_per_atom": 0, "magnetic_order": "none"}, "run_times": {"this_property": ["Our DFT code, r²SCAN DFPT permittivity and Born charges with their ground state (12 atoms, 45 k-points, 45-point k-mesh for the density and further k-points of its own for the field's response): 10 s on 4 vCPUs (AMD EPYC).", "pydefect, image-charge correction: 1 s on 4 vCPUs (AMD EPYC).", "Its runs, timed or not, include those on its reference."]}}